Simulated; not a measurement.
{"formula": "SrMgCoF6", "space_group": "P-31c", "property": "surface energy and band edges", "of": {"face": "(1 0 -1 1)", "terminations": ["F, with F at 0.29 Å and Co at 0.58 Å beneath it as cut", "F, with F at 0.32 Å and Mg at 0.55 Å beneath it as cut"]}, "method": {"name": "r²SCAN+U (U = 2.3 eV on Co) on a slab, with HSE06 for the band edges that are marked so", "program": "dft", "known_error": "Magnets with a gap are untested, and on ten faces of other crystals ionisation energies were on average 0.8 eV too low in r²SCAN and 0.4 eV off in HSE06, and up to 1.7 and 1.1 too low. No slab in those tests had a U."}, "notes": ["The slab was started in the crystal's magnetic order, and no other was tried at the face.", "The band edges are the crystal's own, and leave out the face's states in the gap, which either side may hold.", "The moments are sizes, for each element's outermost atoms, however deep those lie. Each is within a sphere whose radius is about 0.4 of its atom's shortest bond, so a change in that bond at the face changes the value by that alone.", "The cut breaks 5.0 Co–F (2.04 Å), 5.0 Mg–F (1.99 Å) and 3.3 Sr–F (2.44 Å) bonds per nm², for the two new faces together.", "The slab's two sides differ, so its energy and stress are their means, and any pair of numbers is in the order of the terminations.", "The slab is bare and stoichiometric. A learned potential (PET-OMat) chose its cut and starting positions, from which r²SCAN+U relaxed it, with its middle held. A reconstruction may have been missed.", "The remaining notes are on the crystal's structure and ground state.", "In our tests on five chlorides and bromides, the gap in r²SCAN with a U was up to 1.5 eV too narrow. We have tested no fluoride, whose gap may be several eV too narrow.", "r²SCAN+U can choose the wrong magnetic order, or give one to a crystal that really has none."], "caution": "Some of these results are doubtful; see the notes after them.", "structure": {"cell": {"a": 5.3, "c": 10.347}, "sites": [["Sr", "2b", 0, 0, 0], ["Mg", "2c", "1/3", "2/3", 0.25], ["Co", "2d", "2/3", "1/3", 0.25], ["F", "12i", 0.0083, 0.3667, 0.1446]], "relaxed_in": "r²SCAN+U (U = 2.3 eV on Co)", "starting_structure": "a calculated one from the Alexandria database", "slab": {"atoms": 90, "thickness_A": 21.0, "surface_cell": {"a": 5.3, "b": 11.63, "gamma": 76.8}}}, "values": {"mean_surface_energy_J_per_m2": 0.76, "ionisation_energy_eV": [6.32, 6.47], "electron_affinity_eV": [2.25, 2.39], "ionisation_energy_hse06_eV": [6.8, 6.98], "electron_affinity_hse06_eV": [1.57, 1.75], "filled_surface_states_above_valence_top_eV": 0.24, "empty_surface_states_below_conduction_bottom_eV": 0.7, "mean_tensile_surface_stress_averaged_over_directions_N_per_m": 0.4, "outer_atoms_move_out_from_slab_middle_A": [{"F": 0.09}, {"F": 0.13}], "moment_within_spheres_of_topmost_atoms_μB": [{"Co": 2.49}, {"Co": 2.61}], "their_moment_within_spheres_in_the_crystal_μB": [{"Co": 2.65}, {"Co": 2.65}]}, "ground_state": {"method": "r²SCAN+U", "program": "dft", "energy_above_hull_meV_per_atom": 25, "magnetic_order": "ferromagnetic", "kind_of_order_is_decided_in_this_method": false}, "notes_on_the_results": {"notes": ["In HSE06 the crystal and the slab may have their open shells in different states, so its band edges are less sure.", "In the slab's middle, the orbitals that have a U started from the crystal's own filling. Near its faces they went on from a thinner slab's, which had started from that too. The free atoms were slightly shaken. Some or all of the outer Co ions ended in another filling than the crystal's. The outer ions' other fillings weren't searched, and one may lie lower.", "Another cut of this face gives 0.72 J/m², as the mean of its two sides.", "The remaining notes are on the crystal's structure and ground state.", "The magnetic order is undecided, since the lowest states are too close to rank with confidence."]}, "run_times": {"this_property": ["The learned potential PET-OMat, first guess at the structure, which DFT may not use (18 atoms): 10 s on 4 vCPUs (AMD EPYC).", "The learned potential PET-OMat, screening and relaxations of candidate slabs, 4 runs: from 76 s (at most 96 atoms, 1 face) to 4.9 min (at most 96 atoms, 12 faces) on 16 vCPUs, summing to 10 min.", "r²SCAN+U relaxation in a fixed cell, 13 runs (spin-polarised): from 32 s (18 atoms, 48 k-points, 5 steps) to 15 min (90 atoms, 8 k-points, cell with vacuum, 8 steps) on 16 vCPUs, summing to 76 min.", "r²SCAN+U single point, 3 runs (18 atoms, spin-polarised): from 34 s (48 k-points) to 39 s (56 k-points) on 4 vCPUs (Intel Xeon), summing to 1.8 min.", "r²SCAN+U single point, 17 runs (spin-polarised, cell with vacuum): from 20 s (54 atoms, 6 k-points) to 11 min (90 atoms, 8 k-points) on 16 vCPUs, summing to 42 min.", "r²SCAN+U single point with band energies, 5 runs (90 atoms, 8 k-points, bands at 22 k-points, spin-polarised, cell with vacuum): 2.8 to 12 min each on 16 vCPUs, summing to 41 min.", "r²SCAN+U single point with band energies (18 atoms, 32 k-points, bands at 1 k-point, spin-polarised): 17 s on 4 vCPUs (Intel Xeon).", "HSE06 single point with band energies (18 atoms, 32 k-points, bands at 1 k-point, spin-polarised): 38 s on 16 vCPUs (AMD EPYC).", "HSE06 single point, 5 runs (54 atoms, spin-polarised, cell with vacuum): from 52 min to 4.8 h (both of those: 6 k-points) on 16 vCPUs, summing to 14 h.", "Together these used 266 vCPU-hours.", "These runs were for 5 cuts of its faces together."]}}